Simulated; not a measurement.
{"formula": "ZrCo2Ga5", "space_group": "I4/mmm", "property": "magnetic ground state among collinear orders", "method": {"name": "r²SCAN", "program": "dft", "known_error": "On metals of V to Ni other than oxides and halides in our tests, it told rightly whether a magnet has a net moment or is an antiferromagnet in 82 of 96, made strong magnets' net moments 14% too large on average, and gave moments to 13 of 22 that have no magnetic order. Its competing phases and elements may have used any of our builds. Put on one zero, their energies agreed within 0.13 meV per atom in nine of ten, but about one magnetic run in fifty ended in another state."}, "notes": ["The moments are spins alone, and a site's is that within a sphere whose radius is about 0.4 of its atom's shortest bond.", "The polarisation is averaged over about 0.1 eV.", "Moments that are too large can reverse the polarisation's sign, as they do in iron.", "r²SCAN puts the magnetic metals Cr, Fe and Co too low in energy beside many of their compounds, so one that has been made can seem unstable, most of all where that element is among its competing phases.", "In our tests r²SCAN made most magnetic metals' net moments too large, a few by over half. A weak moment can be several times too large, and even a large one may not be real."], "caution": "Some of these results are doubtful; see the notes after them.", "structure": {"cell": {"a": 3.952, "c": 14.751}, "sites": [["Zr", "2a", 0, 0, 0], ["Co", "4e", 0, 0, 0.2374], ["Ga", "2b", 0, 0, 0.5], ["Ga", "8g", 0, 0.5, 0.1492]], "relaxed_in": "r²SCAN", "starting_structure": "a calculated one, made by putting other elements into a structure from the Materials Project or the Crystallography Open Database and relaxing it with the learned potential PET-OMat"}, "values": {"magnetic_order": "ferromagnetic", "kind_of_order_is_decided_in_this_method": false, "net_moment_μB_per_formula_unit": 0.82, "magnetisation_T": 0.083, "site_moments_μB": {"Co": 0.5}, "spin_polarisation_at_fermi_level_percent": 4, "list_of_orders": [{"order": "parallel spins", "energy_meV_per_magnetic_atom": 0}, {"order": "spins opposed in half of the Co–Co pairs at 2.82 Å, all at 3.95 Å and all at 7.00 Å (0.6 μB on Co)", "energy_meV_per_magnetic_atom": 3.3}, {"order": "spins opposed in half of the Co–Co pairs at 2.82 Å, all at 3.95 Å and none at 7.00 Å", "energy_meV_per_magnetic_atom": 4.8}, {"order": "spins opposed in 1/4 of the Co–Co pairs at 2.82 Å, half at 3.95 Å and none at 7.00 Å", "energy_meV_per_magnetic_atom": 7.5}]}, "ground_state": {"method": "r²SCAN", "program": "dft", "energy_above_hull_meV_per_atom": 20}, "notes_on_the_results": {"notes": ["By their coarse meshes of k-points, the list's energies can be several meV off.", "The magnetic order is undecided, since the lowest states are too close to rank with confidence. One of them has opposed spins and no net moment, and the values are for another. DFT often gives a metal weak moments that the real one lacks, so this one's may not be real.", "This is the lowest state found from ten collinear starts. The list's distances and energies, per Co, are from rougher runs with fewer k-points, on the structure relaxed from parallel spins. With the two compared states relaxed and with the full k-points, the best other state lies 3.7 meV per Co higher. The list leaves out further states, from +10.5 up."]}}